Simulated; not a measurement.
{"formula": "SrTaON2", "space_group": "C2/m", "property": "effective masses", "method": {"name": "r²SCAN without spin–orbit coupling or phonons, as the bare bands' conductivity masses, averaged over each edge's carriers at 300 K", "program": "The DFT code and BoltzTraP2 26.3.1", "known_error": "In our tests against HSE06 with spin–orbit coupling, r²SCAN's mean masses were 8% off for the electrons of 12 semiconductors and 13% off for the holes of nine, which were mostly too light."}, "notes": ["A carrier's mass is the harmonic mean over directions.", "The distance to the next band is the least at one k-point, among the states within 0.1 eV of the edge.", "Coordinates of k are in the reciprocal axes of the conventional cell.", "The remaining notes are on the crystal's structure and ground state.", "The gap in r²SCAN is typically 20 to 30% too narrow, by our tests."], "caution": "Some of these results are doubtful; see the notes after them.", "structure": {"cell": {"a": 15.032, "b": 3.654, "c": 6.086, "beta": 107.85}, "sites": [["Sr", "4i", 0.0824, 0, 0.2944], ["Ta", "4i", 0.3416, 0, 0.1009], ["O", "4i", 0.3798, 0, 0.4242], ["N", "4i", 0.1947, 0, 0.0484], ["N", "4i", 0.463, 0, 0.0422]], "relaxed_in": "r²SCAN", "starting_structure": "a calculated one from the Open Quantum Materials Database"}, "values": {"electron_mass_mₑ": 0.63, "electron_masses_by_direction_mₑ": {"along a": 0.36, "along b": 0.51, "normal to the ab plane": 38}, "electron_density_of_states_mass_mₑ": 1.5, "effective_density_of_conduction_states_at_300_K_per_cm3": 4.6e+19, "conduction_bottom_at": "zone-boundary point k = (1, 0, 0)", "distance_to_the_next_conduction_band_eV": 0.6, "hole_mass_mₑ": 2.6, "hole_masses_by_direction_mₑ": {"at 2° from a": 1.3, "along b": 3.5, "at 2° from the normal to the ab plane": 16}, "hole_density_of_states_mass_mₑ": 11, "effective_density_of_valence_states_at_300_K_per_cm3": 9.2e+20, "valence_top_at": "near k = (0.26, 0.3, −0.03)", "distance_to_the_next_valence_band_eV": 0.0}, "ground_state": {"method": "r²SCAN", "program": "dft", "energy_above_hull_meV_per_atom": 95, "magnetic_order": "none"}, "notes_on_the_results": {"notes": ["HSE06 puts the valence top at Γ, so the holes' masses may differ from these."]}, "run_times": {"this_property": ["r²SCAN single point with band energies, 2 runs (10 atoms, 60 k-points): 8 s (bands at 1 k-point) and 18 s (bands at 112 k-points) on 4 vCPUs (AMD EPYC).", "r²SCAN single point with band energies, 4 runs (10 atoms, 60 k-points): from 7 s (bands at 292 k-points) to 14 s (bands at 259 k-points) on 16 vCPUs (AMD EPYC), summing to 40 s.", "BoltzTraP2, band interpolation and Boltzmann transport (10 atoms, 3 bands, 623 irreducible k-points): 8 s on 4 vCPUs (AMD EPYC).", "Together these used 13 vCPU-minutes."]}}